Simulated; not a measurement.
{"formula": "TbCu4In", "space_group": "F-43m", "property": "electron–phonon coupling and superconductivity", "method": {"name": "An attempt at harmonic phonons and their coupling to the electrons by linear response in r²SCAN, without spin–orbit coupling, and then at the isotropic Eliashberg equations, with an assumed μ* of 0.13, the conventional value (arXiv:cond-mat/9604124), which we take at the phonons' root mean square energy", "program": "our DFT code"}, "notes": ["Our DFT code relaxed the crystal again in r²SCAN, where its volume is the same. Linear response gave its harmonic phonons and their coupling to the electrons, on a mesh that stands for a supercell 12 Å wide. The electrons' smearing of 0.4 eV, with which the phonons were calculated, can hide a weak charge-density wave. For the sums over the Fermi surface, the phonons and their coupling were interpolated onto a much denser mesh.", "The 4f moments of Tb, which would break the pairs and could remove any transition, are left out.", "The remaining notes are on the crystal's structure and ground state.", "Tb is calculated as trivalent, with its 4f electrons held in the core, so their moment and levels are left out. Its PAW file is pslibrary's, regenerated with an added f projector that was set by agreement with VASP."], "caution": "Some of these results are doubtful; see the notes after them.", "values": {"electron_phonon_coupling_lambda": null, "superconducting_temperature_without_4f_moments_K": null}, "structure": {"cell": {"a": 7.178}, "sites": [["Tb", "4a", 0, 0, 0], ["Cu", "16e", 0.6245, 0.6245, 0.6245], ["In", "4c", 0.25, 0.25, 0.25]], "relaxed_in": "r²SCAN", "starting_structure": "a calculated one from the Materials Project"}, "ground_state": {"method": "r²SCAN", "program": "our DFT code", "energy_above_hull_meV_per_atom": 0, "magnetic_order_without_4f_moments": "none"}, "notes_on_the_results": {"notes": ["No value is given. It is a semimetal or a poor metal, with a plasma energy of 0.9 eV in r²SCAN, whose few carriers depend too much on the functional and the mesh.", "The run's numbers follow all the same. They may be far off.", "Coupling: λ = 0.04, with 0.04 states per eV per atom at r²SCAN's Fermi level. The phonons that couple have a logarithmic mean of 12.4 meV and a root mean square of 15.0 meV, so λ⟨ω²⟩ = 10 meV². That product goes inversely as the mass of the atoms that move, so it weighs light atoms most, and compares the strength of scattering only between crystals of like masses. The highest phonon is 32.4 meV.", "Phonons under 13.4 meV give half of λ. By wavevector, the 5% of the zone that couples most strongly gives half. The three lowest of the 18 branches give 45%. By the atoms that move, Tb gives 0.01, Cu gives 0.02 and In gives 0.01.", "Transition: the isotropic Eliashberg equations give none down to 0.1 K with an assumed repulsion of μ* = 0.13, or even 0.10.", "The coupling makes the electrons 1 + λ = 1.04 times as heavy, and with that their heat capacity over the temperature is γ = 0.66 mJ/(mol K²) per formula unit. The bands alone give a plasma energy of E = 0.9 eV and a Fermi speed of v = 0.33 × 10⁶ m/s, in the mean over directions. With no isotropic transition, no gap, penetration depth or coherence length is given.", "With an eighth of the points on the mesh for the Fermi surface, λ comes out within 1%. The density of states on the mesh for the Fermi surface is 7% above the converged one, so λ is probably about as much too high. The figure that is given for the states at the Fermi level is the converged one, and not the mesh's. The phonons' own mesh wasn't refined. At q = (0.5, 0.5, 0.5) in the reciprocal axes of the cell that is given, where a distortion would double the primitive cell, the phonons are merely interpolated, so an instability there could be missed."], "on_the_method": {"known_error": "In our tests on 39 superconductors it gave 0.3 to 5.5 times the measured transition temperature, and typically 1.3 times, on 20 its λ was typically 1.5 times the value inferred from experiment, and a few metals that hardly superconduct, or don't, got transitions of up to 12 K, but no crystal in those tests has 4f moments. Those runs had passed the checks that this one failed."}}, "run_times": {"this_property": ["Our DFT code, r²SCAN single point, 2 runs (6 atoms): 5 s (5×5×5 k-mesh) and 9 s (1,024 k-points) on 4 vCPUs (AMD EPYC).", "Our DFT code, r²SCAN relaxation, 2 runs (6 atoms, 4 steps): 7 s (6×6×6 k-mesh) and 9 s (432 k-points) on 4 vCPUs (AMD EPYC).", "Our DFT code, r²SCAN DFPT electron–phonon coupling with its ground state, Boltzmann resistivity and Eliashberg equations (6 atoms, 432 k-points, 16-point q-mesh, 8,192-point fine k- and q-mesh): 3.5 h on 32 vCPUs (Intel Xeon).", "Together these used 111 vCPU-hours."]}}